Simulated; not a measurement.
{"formula": "Y4GeBiTe2", "space_group": "P2/m", "property": "optical response and colour of a metal", "method": {"name": "r²SCAN+rVV10", "program": "dft", "known_error": "In our tests on 21 metals, its reflectance near 633 nm missed the measured one by 4 percentage points in the median, but by 19 to 28 in copper, TiN and AuAl₂, and in an earlier test by 38 in VN."}, "notes": ["The spectrum is that of independent particles, without local fields or spin–orbit coupling. The free electrons' damping isn't calculated, but taken as 0.1 eV. The transitions between bands are smeared by 0.1 eV, and their lifetimes, which would smooth peaks and dips, are left out.", "A reflectance is a flat surface's at normal incidence, and the colour is that of its mirror reflection in daylight. They and ε are means over polarisations. The film is free-standing and has that mean ε, and the sunlight is AM1.5G. The sphere is far smaller than the wavelength, and a value for a range is a mean over photon energy. The dip is the lowest clear local minimum from 390 to 750 nm, and its place is only rough.", "The lowest plasmon is taken as the first energy at which ε₁ rises through zero with an ε₂ under 2, or under 5 if that zero is sharp. The strongest peak of energy loss can lie far higher."], "values": {"unscreened_plasma_energy_of_free_electrons_eV": 3.42, "least_unscreened_plasma_energy_over_polarisations_eV": 3.32, "polarisation_of_plasmon_and_onset": "none, as they are those of the mean ε", "lowest_plasmon_eV": 0.92, "interband_onset_eV": null, "width_of_clear_window_above_plasmon_eV": 0.21, "reflectance_percent": {"450 nm": 32, "550 nm": 38, "633 nm": 38, "650 nm": 38}, "permittivity_at_633_nm": {"ε1": 9.1, "ε2": 11}, "dip_in_reflectance": {"wavelength_nm": 440, "reflectance_percent": 32}, "interband_ε2": {"0.5 eV": 1.2, "0.75 eV": 0.28, "1 eV": 0.23, "1.25 eV": 3.0, "1.5 eV": 7.1, "2 eV": 11, "3 eV": 8.0, "5 eV": 10}, "colour_CIELAB": {"L*": 67, "a*": -1, "b*": 6, "C*": 6}, "sunlight_absorbed_by_an_opaque_piece_percent": 62, "daylight_through_a_10_nm_film_percent": 38, "width_of_hyperbolic_range_eV": 0.0, "absorption_of_a_small_sphere_in_water_um2_per_um3": {"400 to 700 nm": 13, "700 to 1350 nm": 4.0}, "mean_interband_ε2_from_800_to_2500_nm": 2.1}, "structure": {"cell": {"a": 7.521, "b": 4.311, "c": 7.533, "beta": 109.34}, "sites": [["Y", "2m", 0.2326, 0, 0.7621], ["Y", "2n", 0.2256, 0.5, 0.2277], ["Ge", "1a", 0, 0, 0], ["Bi", "1f", 0, 0.5, 0.5], ["Te", "1e", 0.5, 0.5, 0], ["Te", "1g", 0.5, 0, 0.5]], "relaxed_in": "r²SCAN+rVV10", "starting_structure": "a calculated one from the Alexandria database"}, "ground_state": {"method": "r²SCAN+rVV10", "program": "dft", "energy_above_hull_meV_per_atom": 17, "magnetic_order": "none"}, "notes_on_the_results": {"notes": ["The free electrons' plasma energy is 3.42 eV (3.5 along b, 3.4 at 30° from a and 3.3 at 11° from c). With the transitions between bands, the lowest plasmon lies at 0.92 eV, where the mean ε₁ rises through zero and ε₂, with the free electrons' part, is 1.7.", "Up to 8 eV, the mean ε₂ of the transitions between bands has local peaks of 11 at 2.1 eV and 11 at 4.8 eV. It is already over 1 at 0.3 eV, the lowest energy that is looked at, so no onset is given. But it falls under 1 higher up. Counting only energies below 5 eV, it stays there longest from 0.52 eV, and that stretch ends at 1.14 eV. It stays under 1 from the plasmon up to 1.14 eV, which is a clear window of 0.21 eV.", "Between 0.5 and 5 eV, a small sphere of it in water absorbs with its most prominent peak at 0.85 eV, where its cross-section for each volume is 36 μm² per μm³ and ε is −3.2 + 2.1i for the polarisation that absorbs most. By 5 eV that cross-section has risen further, to 46. The sphere's plasmon needs ε₁ near −3.5 and a small ε₂.", "From 4.91 eV to 5.66 eV, ε₁ is negative for one polarisation and positive for another. But to count as hyperbolic it has to be larger in size than ε₂ in both, and no such range is 0.05 eV wide. Within that stretch it comes nearest at 5.48 eV, where ε is −1.1 + 9.3i at 4° from c and 0.68 + 7.9i nearly perpendicular to the bc plane."]}, "run_times": {"this_property": ["r²SCAN+rVV10 single point with independent-particle optics (8 atoms, 250 k-points, 137 bands, k·p interpolation between the k-points): 39 s on 16 vCPUs (AMD EPYC)."]}}